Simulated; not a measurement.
{"formula": "Y8SiP3Se4", "space_group": "R-3m", "property": "electric field gradients and quadrupole couplings", "method": {"name": "r²SCAN", "program": "dft", "known_error": "In our tests on 74 crystals, 83 quadrupole couplings of various elements lay typically 10% from the measured ones, and within 25% four times in five, though small ones can be far off."}, "notes": ["The gradients are for atoms at rest. Vzz is the tensor's principal value of largest size. A site's number counts its element's sites in the structure's order."], "caution": "Some of these results are doubtful; see the notes after them.", "values": {"sites": {"Y1": {"Vzz_1e21_V_per_m2": 0.43, "asymmetry": 0.0}, "Y2": {"Vzz_1e21_V_per_m2": -1.74, "asymmetry": 0.21}, "Si": {"Vzz_1e21_V_per_m2": 0.19, "asymmetry": 0.0}, "P": {"Vzz_1e21_V_per_m2": 0.49, "asymmetry": 0.81, "Vzz_axis": "along c"}, "Se1": {"Vzz_1e21_V_per_m2": null}, "Se2": {"Vzz_1e21_V_per_m2": -1.33, "asymmetry": 0.4}}}, "structure": {"cell": {"a": 8.1, "c": 20.095}, "sites": [["Y", "6c", 0, 0, 0.257], ["Y", "18h", 0.1667, 0.8333, 0.5895], ["Si", "3a", 0, 0, 0], ["P", "9e", 0.5, 0, 0], ["Se", "3b", 0, 0, 0.5], ["Se", "9d", 0.5, 0, 0.5]], "relaxed_in": "r²SCAN", "starting_structure": "a calculated one from the Alexandria database"}, "ground_state": {"method": "r²SCAN", "program": "dft", "energy_above_hull_meV_per_atom": 0, "magnetic_order": "none"}, "notes_on_the_results": {"notes": ["In 10²¹ V/m², Vzz comes out as −0.05 (asymmetry 0.00) at Se1. That isn't given as a value, since it changes much with the k-points.", "By Löwdin's projections, P's p orbital along the axis of Vzz holds 1.38 electrons, and the two across it 1.36 each on average. These counts move charge from anions to cations, so they compare only between sites with like neighbours, and to about 0.03 electron. In our tests an imbalance of under 0.2 electron followed the gradient poorly.", "At Y1, Y2, Si and Se2, a coarser mesh of k-points may change the gradient by up to a quarter, or by 0.04 × 10²¹ V/m² where it is small.", "Where the asymmetry is near 1, Vzz's sign and axis say little."]}, "run_times": {"this_property": ["r²SCAN single point with electric field gradients (16 atoms, 8×8×8 k-mesh): 18 s on 16 vCPUs (AMD EPYC).", "r²SCAN single point with electric field gradients (16 atoms, 6×6×6 k-mesh): 28 s on 4 vCPUs (AMD EPYC).", "r²SCAN single point (16 atoms, 8×8×8 k-mesh): 25 s on 16 vCPUs (AMD EPYC).", "Together these used 13 vCPU-minutes."]}}